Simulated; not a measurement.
{"formula": "Sn3Se4", "space_group": "R-3m", "property": "surface energy and work function", "of": {"face": "(0 0 0 1)", "termination": "Se, with Sn at 1.45 Å beneath it as cut"}, "method": {"name": "r²SCAN+rVV10 on a slab", "program": "dft", "known_error": "In our r²SCAN tests, work functions were 0.2 eV too low on average and up to 0.7 (37 faces of 16 crystals), and five elements' mean surface energies within 21% of measurement; compounds' are untested."}, "notes": ["The surface stress is rough: in our test on one face of a metal, it went from 0.8 to 1.9 N/m with the mesh and the thickness.", "Layers, chains or molecules can stay where the learned potential left them, with forces under the limit, so the outer atoms' moves are unsure.", "The cut breaks no bond between nearest neighbours.", "The slab is bare and stoichiometric. A learned potential (PET-OMat) chose its cut and starting positions, from which r²SCAN+rVV10 relaxed it. A reconstruction may have been missed, and no other thickness was tried.", "The values leave out spin–orbit coupling."], "values": {"surface_energy_J_per_m2": 0.17, "cleavage_energy_meV_per_A2": 20.6, "work_function_eV": 5.27, "tensile_surface_stress_averaged_over_directions_N_per_m": 0.3, "outer_atoms_move_out_from_slab_middle_A": {"Se": 0.01}}, "structure": {"cell": {"a": 4.046, "c": 39.178}, "sites": [["Sn", "3a", 0, 0, 0], ["Sn", "6c", 0, 0, 0.2409], ["Se", "6c", 0, 0, 0.1295], ["Se", "6c", 0, 0, 0.3756]], "relaxed_in": "r²SCAN+rVV10", "starting_structure": "a calculated one from the Alexandria database", "slab": {"atoms": 7, "thickness_A": 13.1, "surface_cell": {"a": 4.05, "b": 4.05, "gamma": 120.0}}}, "ground_state": {"method": "r²SCAN+rVV10", "program": "dft", "energy_above_hull_meV_per_atom": 39, "magnetic_order": "none"}, "run_times": {"this_property": ["The learned potential PET-OMat, first guess at the structure, which DFT may not use (7 atoms): 7 s on 4 vCPUs (AMD EPYC).", "The learned potential PET-OMat, screening and relaxations of candidate slabs, 3 runs (at most 112 atoms): from 53 s (1 face) to 2.2 min (14 faces) on 16 vCPUs, summing to 4.6 min.", "r²SCAN+rVV10 relaxation in a fixed cell (7 atoms, 81 k-points, cell with vacuum, 5 steps): 42 s on 4 vCPUs (AMD EPYC 7R43).", "r²SCAN+rVV10 relaxation in a fixed cell, 3 runs (cell with vacuum): from 1.9 min (35 atoms, 18 k-points, 9 steps) to 4.8 min (56 atoms, 18 k-points, 14 steps) on 16 vCPUs (AMD EPYC), summing to 8.9 min.", "r²SCAN+rVV10 single point, 2 runs (7 atoms): 13 s (196 k-points, cell with vacuum) and 29 s (980 k-points) on 4 vCPUs (Intel Xeon 6975P-C).", "r²SCAN+rVV10 single point, 6 runs: from 38 s (7 atoms, 1,092 k-points) to 1.8 min (56 atoms, 28 k-points, cell with vacuum) on 16 vCPUs (AMD EPYC), summing to 6.6 min.", "r²SCAN+rVV10 single point with band energies (28 atoms, 56 k-points, bands at 21 k-points, cell with vacuum): 70 s on 16 vCPUs (AMD EPYC).", "Together these used 5.8 vCPU-hours.", "These runs were for 4 cuts of its faces together."]}}